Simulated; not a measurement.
{"formula": "La2Si2O7", "space_group": "P2_1/c", "property": "vacancy", "of": {"defect": "O vacancy", "site": ["O", "4e", 0.3315, 0.5821, 0.5668], "charge": 0}, "method": {"name": "r²SCAN supercell, relaxed in a fixed cell", "program": "dft", "known_error": "In 25 pure metals the vacancy's energy was 0.3 eV from the measured one on average and up to 1.1 eV off, and O's in twelve oxides 0.8 eV and up to 1.9; no alloy or metallic compound was checked, and of magnetic compounds only two oxides, whose O vacancies were 0.3 and 0.9 eV too high."}, "notes": ["It is in a supercell of 88 atoms that repeats every 10.3 Å.", "In the compound the chemical potential of O is at most its element's, and wherever it is lower, the vacancy costs less by as much.", "Only the neutral defect was calculated, though in a crystal with a gap a charged one may cost less.", "An element's sites are numbered in the order in which the structure lists them.", "The remaining notes are on the crystal's structure and ground state.", "The gap in r²SCAN is typically 20 to 30% too narrow, by our tests."], "caution": "The crystal's structure or ground state is in some doubt; see the notes after the results.", "values": {"formation_energy_with_its_atom_put_in_its_element_eV": 5.4, "the_same_with_no_atom_moved_eV": 6.41, "element_as": "O₂ molecules", "change_of_net_moment_muB": 0.0}, "structure": {"cell": {"a": 5.444, "b": 8.794, "c": 14.23, "beta": 112.09}, "sites": [["La", "4e", 0.0201, 0.189, 0.2673], ["La", "4e", 0.346, 0.1097, 0.5891], ["Si", "4e", 0.2945, 0.7431, 0.028], ["Si", "4e", 0.4113, 0.5094, 0.6795], ["O", "4e", 0.0754, 0.6529, 0.0598], ["O", "4e", 0.2277, 0.7339, 0.9077], ["O", "4e", 0.2462, 0.5856, 0.7417], ["O", "4e", 0.2738, 0.035, 0.7538], ["O", "4e", 0.3345, 0.1683, 0.1734], ["O", "4e", 0.3315, 0.5821, 0.5668], ["O", "4e", 0.4294, 0.1445, 0.4208]], "relaxed_in": "r²SCAN", "starting_structure": "a calculated one from the Materials Project"}, "ground_state": {"method": "r²SCAN", "program": "dft", "energy_above_hull_meV_per_atom": 5, "magnetic_order": "none"}, "notes_on_the_results": {"notes": ["Of the sites that DFT relaxed, the cheapest is O6.", "Relaxing moves the nearest atoms: 2 Si by 0.23 Å inwards on average. The only distance that shortens by 0.4 Å or more, to under 3.6 Å, is Si–Si, from 2.96 to 2.42 Å.", "The crystal's gap in r²SCAN is 5.54 eV, and the vacancy leaves 2.0 electrons in it, about 0.9 eV above the valence band.", "A learned potential (PET-OMat) gave DFT its first guesses, and found no other low minimum by pushing the atoms around this vacancy. From the undistorted crystal, DFT reached the same energy. Also relaxed: O5, 0.47 eV higher (its largest move is Si's 0.28 Å and its highest filled level lies about 2.2 eV above the valence band); O2, 0.58 eV higher (its largest move is Si's 0.22 Å and its highest filled level lies about 2.2 eV above the valence band); O3, 0.62 eV higher (its largest move is Si's 0.24 Å and its highest filled level lies about 2.3 eV above the valence band); O4, 0.76 eV higher; O1, 0.76 eV higher. A further site was relaxed only with that potential, which puts O7 higher, though it can misrank them.", "The remaining notes are on the crystal's structure and ground state.", "The crystal lies 5 meV per atom above another structure of this formula, in space group P4_1."]}, "run_times": {"this_property": ["The learned potential PET-OMat, relaxations of a supercell with a vacancy (87 atoms, 7 defect positions): 76 s on 16 vCPUs (Intel Xeon).", "r²SCAN relaxation in a fixed cell, 8 runs (8 k-points): from 53 s (87 atoms, 8 steps) to 77 s (88 atoms, 6 steps) on 16 vCPUs (AMD EPYC), summing to 8.6 min.", "r²SCAN single point, 22 runs: from 18 s (44 atoms, 36 k-points) to 66 s (87 atoms, 8 k-points, spin-polarised) on 16 vCPUs (AMD EPYC), summing to 16 min.", "r²SCAN single point (44 atoms, 16 k-points): 20 s on 4 vCPUs (AMD EPYC).", "Together these used 7.0 vCPU-hours.", "Its runs, timed or not, include those on the perfect crystal, but not any shared ones behind its element's energy."]}}